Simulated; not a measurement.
{"formula": "ScMg4Ag", "space_group": "P4/mmm", "property": "magnetic ordering temperature, exchange couplings and magnons", "method": {"name": "r²SCAN linear response, with a classical Monte Carlo", "program": "The DFT code and UppASD 6.0.2"}, "notes": ["The spins are turned slightly, with all the electrons free to relax, and the energy is mapped on E = −Σ J e·e over pairs of unit vectors, so a positive J favours parallel spins.", "The Curie–Weiss temperature is much rougher than an ordering temperature, and can have the wrong sign where couplings compete.", "A coupling's neighbours are the number of such pairs that an atom of its first site has, on average."], "caution": "Some of these results are doubtful; see the notes after them.", "values": {"neel_temperature_K": 76, "mean_field_temperature_K": 186, "curie_weiss_temperature_K": 184, "model_keeps_the_order": true, "magnon_bandwidth_meV": 425, "mean_spins_with_what_they_induce_μB": {"Sc": 0.67}, "chief_couplings": [{"pair": "Sc–Sc", "distance_Å": 3.33, "neighbours": 4, "spins": "parallel", "J_meV": 15.4}, {"pair": "Sc–Sc", "distance_Å": 4.71, "neighbours": 4, "spins": "parallel", "J_meV": -4.2}, {"pair": "Sc–Sc", "distance_Å": 6.66, "neighbours": 4, "spins": "parallel", "J_meV": -1.1}, {"pair": "Sc–Sc", "distance_Å": 7.45, "neighbours": 8, "spins": "parallel", "J_meV": 1.2}, {"pair": "Sc–Sc", "distance_Å": 13.7, "neighbours": 16, "spins": "opposed", "J_meV": 0.14}]}, "structure": {"cell": {"a": 3.331, "c": 11.492}, "sites": [["Sc", "1a", 0, 0, 0], ["Mg", "2g", 0, 0, 0.3603], ["Mg", "2h", 0.5, 0.5, 0.1849], ["Ag", "1d", 0.5, 0.5, 0.5]], "relaxed_in": "r²SCAN", "starting_structure": "a calculated one from the Alexandria database"}, "ground_state": {"method": "r²SCAN", "program": "dft", "energy_above_hull_meV_per_atom": 20, "magnetic_order": "antiferromagnetic", "kind_of_order_is_decided_in_this_method": false}, "notes_on_the_results": {"notes": ["In this calculation it is a metal.", "All of one atom's couplings add up to: Sc +48.1 meV. In such a sum each counts as positive where it favours this order. The model fades them out between 12 and 24 Å, and each sum is of the faded ones, though the chief couplings are given whole. In the model, parallel spins lie 0.27 meV per spin above this order, with the structure held.", "In the model this order is stable against every small turn, so no spiral, canting or other order lies lower. But the DFT code, with all the couplings that its k-mesh gives and none faded out, warned that the order is unstable. So it is doubtful that the order holds, though the model keeps it.", "In one direction its order has next to no stiffness, since its layers or chains are hardly coupled or since couplings cancel, and a lone layer or chain of such spins never quite orders. So the Monte Carlo's figure is only an estimate: the temperature at which the order spreads across the finite sample that was simulated, or across one of its layers. Whether and where the real crystal orders would depend on its anisotropy and on quantum fluctuations, which are left out. Couplings that oppose this order cancel 37% of those that favour it. The Monte Carlo's figure is sensitive to errors in that share.", "The magnons are from linear spin-wave theory without anisotropy, and long waves travel at 3.4 km/s in the fastest direction. The long waves' speed in the slowest direction couldn't be settled. But the long waves depend too much on distant couplings for that to be given as a value. The higher magnons would be broadened by the electrons' spin flips. The model holds these small moments at a fixed size, so its magnons may be far off.", "The response is on a k-mesh of 675 points, with a smearing of 0.1 eV.", "Moments this small change their size as they turn, which the model leaves out, so the temperatures may be wrong by a factor of two or more.", "A metal's distant couplings converge slowly. In our test on 142 metals of up to 16 atoms, by the force theorem, a k-mesh 1.5 times as fine, with the couplings faded out by 36 Å, changed the mean-field temperature by a median 1%. It changed those stiffnesses and magnon speeds that we would give as values by a median 3%, and one in ten by over 14%, and it reversed the order's stability against small turns in 9 of the metals.", "With all its spins parallel, the crystal lies 2.1 meV per spin above this order in r²SCAN, which is far more than in the model. The long magnons' speed rests on that energy, so the model's is doubtful.", "The remaining notes are on the crystal's structure and ground state.", "The crystal lies 20 meV per atom above another structure of this formula, one built by analogy in space group Cmmm.", "The magnetic order is undecided, since the lowest states are too close to rank with confidence. DFT often gives a metal weak moments that the real one lacks, so this one's may not be real."]}, "run_times": {"this_property": ["r²SCAN single point (12 atoms, 64 k-points, spin-polarised, light settings): 13 s on 4 vCPUs (AMD EPYC).", "r²SCAN single point with exchange couplings (12 atoms, 675 k-points, spin-polarised): 8.5 min on 16 vCPUs (Intel Xeon).", "UppASD, classical Heisenberg Monte Carlo temperature scan with the model's ground state and spin waves (2 spins and 444 couplings per cell, supercells of some thousands of spins): 9.9 min on 2 vCPUs (AMD EPYC).", "Together these used 2.6 vCPU-hours."]}}